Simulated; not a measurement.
{"formula": "PdGeSe3", "space_group": "C2/m", "property": "electronic permittivity and Born charges", "method": {"name": "HSE06 perturbation theory, with the ions held, on the structure from r²SCAN+rVV10", "program": "dft", "known_error": "In our tests of HSE06 on 19 crystals without moments, the electronic permittivity was typically 2% from the measured one, and at worst 35% too low."}, "notes": ["The indices and the reflectance, at normal incidence, hold well below the gap and above the vibrations, and the polarisability is by Clausius and Mossotti's relation. A single permittivity is a mean over directions, and the single index and the reflectance follow from the mean electronic permittivity. The principal indices are listed lowest first, and the birefringence is their spread.", "Tensors have x along a and y in the plane of a and b, and a Born tensor is that of the atom at its site's listed position, with a row for each direction of the field. An element's sites are numbered in the structure's order.", "The structure's stability wasn't tested in HSE06."], "caution": "Some of these results are doubtful; see the notes after them.", "values": {"electronic_permittivity": 8.21, "refractive_index": 2.87, "principal_refractive_indices": [2.508, 2.785, 3.255], "birefringence": 0.747, "reflectance_below_the_gap": 0.233, "electronic_polarisability_Å3_per_formula_unit": 20.6, "electronic_permittivity_tensor": [[6.3, 0, 0.13], [0, 10.6, 0], [0.13, 0, 7.75]], "born_charges_e": [{"site": "Pd", "mean": 0.69, "tensor": [[-0.16, 0, 0.06], [0, 2.02, 0], [0.17, 0, 0.23]]}, {"site": "Ge", "mean": 2.38, "tensor": [[1.86, 0, -0.03], [0, 2.79, 0], [0.01, 0, 2.5]]}, {"site": "Se1", "mean": -1.43, "tensor": [[-0.49, 0, -0.12], [0, -2.56, 0], [-0.16, 0, -1.25]]}, {"site": "Se2", "mean": -0.83, "tensor": [[-0.37, 0, 0.27], [0, -1.23, 0], [0.35, 0, -0.89]]}, {"site": "Se3", "mean": -0.81, "tensor": [[-0.83, 0, -0.18], [0, -1.02, 0], [-0.36, 0, -0.59]]}]}, "structure": {"cell": {"a": 14.754, "b": 3.635, "c": 9.47, "beta": 105.66}, "sites": [["Pd", "4i", 0.1146, 0, 0.4709], ["Ge", "4i", 0.4139, 0, 0.1922], ["Se", "4i", 0.1306, 0, 0.9727], ["Se", "4i", 0.3179, 0, 0.3577], ["Se", "4i", 0.42, 0, 0.7094]], "relaxed_in": "r²SCAN+rVV10", "starting_structure": "a calculated one from the Open Quantum Materials Database"}, "ground_state": {"method": "r²SCAN+rVV10", "program": "dft", "energy_above_hull_meV_per_atom": 0, "magnetic_order": "none"}, "notes_on_the_results": {"notes": ["Those differ slightly, which adds to the error of any difference between the runs, and can by itself fail a check.", "The field's first k-mesh was too coarse, so HSE06's response is from a finer one.", "Where the gap without exact exchange is narrow or closed, as it is here, HSE06's electronic permittivity can be far off.", "The remaining notes are on the crystal's structure and ground state.", "The crystal's relaxation moved far from the starting structure.", "At its size, the gap in r²SCAN+rVV10 is typically 20 to 40% too narrow, by our tests, and can be under half the real one."]}, "run_times": {"this_property": ["HSE06 single point (10 atoms, 36 k-points): 23 s on 16 vCPUs (AMD EPYC).", "HSE06 DFPT permittivity and Born charges with their ground state (10 atoms, 36 k-points): 13 min on 32 vCPUs (AMD EPYC).", "r²SCAN DFPT permittivity and Born charges with their ground state (10 atoms, 36 k-points): 1.8 min on 16 vCPUs (AMD EPYC).", "r²SCAN DFPT permittivity and Born charges with their ground state (10 atoms, 120 k-points, further k-points of its own for the field's response): 43 s on 16 vCPUs (AMD EPYC).", "HSE06 DFPT permittivity and Born charges with their ground state (10 atoms, 144 k-points, further k-points of its own for the field's response): 3.5 min on 32 vCPUs (AMD EPYC).", "Together these used 9.5 vCPU-hours."]}}